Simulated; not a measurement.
{"formula": "AsP", "space_group": "C2/m", "property": "Bader charges", "method": {"name": "r²SCAN+rVV10, with Bader's analysis of the density", "program": "our DFT code", "known_error": "In our tests on over 100 crystals, our DFT code's and VASP's mean charges of an element differed by 0.01 e in the median, and by about 0.3 e at most, in perchlorates, where our DFT code's match a calculation with all the electrons."}, "notes": ["A Bader charge is not an oxidation state: in a salt it's usually smaller, and in an alloy it also counts how the atoms share the space.", "Our own script averages the atoms' charges, and gives any maximum of the density on a bond between two like atoms of a non-metal or metalloid to those atoms.", "Electrons between the atoms, as in an electride, count as an atom's unless the density has a maximum there."], "caution": "The crystal's structure or ground state is in some doubt; see the notes after the results.", "values": {"mean_charges_e": {"As": 0.09, "P": -0.09}, "mean_basin_volumes_Å3": {"As": 24.1, "P": 22.9}}, "structure": {"cell": {"a": 10.958, "b": 3.417, "c": 5.94, "beta": 122.3}, "sites": [["As", "4i", 0.1722, 0, 0.338], ["P", "4i", 0.3127, 0, 0.143]], "relaxed_in": "r²SCAN+rVV10", "starting_structure": "a calculated one from the Alexandria database"}, "ground_state": {"method": "r²SCAN+rVV10", "program": "our DFT code", "energy_above_hull_meV_per_atom": 56, "magnetic_order": "none"}, "notes_on_the_results": {"notes": ["The remaining notes are on the crystal's structure and ground state.", "Another structure of this formula, one from the Materials Project in space group C2/m too but with its atoms arranged differently, lies 31 meV per atom below the crystal.", "The ground state's bands, in r²SCAN+rVV10, touch or overlap only slightly, and that functional can close a real gap."]}, "run_times": {"this_property": ["Our DFT code, r²SCAN+rVV10 single point with Bader charges (4 atoms, 2,304 k-points): 13 s on 16 vCPUs (AMD EPYC)."]}}